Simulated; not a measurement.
{"formula": "Co2Pd", "space_group": "Pnma", "property": "orbital make-up of the electronic states", "method": {"name": "r²SCAN, with Löwdin's projections of the states", "program": "our DFT code", "known_error": "In our tests on 61 crystals, our DFT code and VASP agreed within 0.05 eV on a centre and 1 point on a share nine times in ten, but another choice of orbitals often changes a share by 10 to 60% of itself, and typically moves a centre by 0.1 eV, or by 0.3 for an early metal's d and 0.7 for a metal's p."}, "notes": ["Our DFT code projects the states on free atoms' orbitals, made orthogonal by Löwdin's method, and our own script averages over energy, so counts and shares are approximate.", "A shell's centre is the mean energy of the middle 80% of its filled states, over all its element's atoms, and its marks are the means around their 10% and 90% points. Its count includes its share of the bonds, so a formally empty shell has one too.", "Energies are from the Fermi level, and states are counted down to −12 eV. A shell may have gaps between its marks, so its centre is a mean and needn't be a level. Weight in a distant band can pull a mark far out, and the centre too.", "Densities of states are of both spins, and are converged to about 5%, except beside narrow peaks and in dips. Those at the Fermi level are averaged over about 0.1 eV, so beside a steep edge they take in its tail.", "The rest of the states lies in shells that aren't named, such as most elements' outer s, or in no orbital, as between the atoms. Most metals' empty p shells aren't projected on, so their neighbours' counts and shares take in part of that weight.", "The remaining notes are on the crystal's structure and ground state.", "r²SCAN puts the magnetic metals Cr, Fe and Co too low in energy beside many of their compounds, so one that has been made can seem unstable, most of all where that element is among its competing phases.", "r²SCAN can give a metal moments that are too large, or that the real one lacks, and can choose the wrong order."], "structure": {"cell": {"a": 4.551, "b": 4.181, "c": 7.753}, "sites": [["Co", "4c", 0.1494, 0.25, 0.0013], ["Co", "4c", 0.1874, 0.25, 0.3248], ["Pd", "4c", 0.1457, 0.25, 0.6562]], "relaxed_in": "r²SCAN", "starting_structure": "a calculated one from the Alexandria database"}, "values": {"filled_shells": {"Co 3d": {"electrons_per_atom": 7.7, "centre_eV": -2.7, "lower_mark_eV": -4.9, "upper_mark_eV": -0.8}, "Pd 4d": {"electrons_per_atom": 9.3, "centre_eV": -3.7, "lower_mark_eV": -5.6, "upper_mark_eV": -1.4}}, "states_at_the_fermi_level_per_eV_per_atom": 0.58, "mean_states_per_eV_per_atom_in_ranges_from_the_fermi_level": {"−1.5 to 0 eV": 1.14, "−0.3 to 0 eV": 0.72, "0 to 0.3 eV": 0.62, "0 to 1.5 eV": 1.03}, "shares_at_the_fermi_level_percent": {"Co 3d": 68, "Pd 4d": 13, "the rest": 18}, "states_at_the_fermi_level_per_eV_per_atom_of_its_element": {"Co 3d": 0.6, "Pd 4d": 0.23}}, "ground_state": {"method": "r²SCAN", "program": "our DFT code", "energy_above_hull_meV_per_atom": 68, "magnetic_order": "ferromagnetic"}, "notes_on_the_results": {"notes": ["Within 1.5 eV of the Fermi level the density of states, per eV and atom and averaged over about 0.1 eV, is highest (2.21) at −1.45 eV. Within 1.5 eV of the Fermi level it is lowest (0.40) at the upper end of that range."]}, "run_times": {"this_property": ["Our DFT code, r²SCAN single point with density of states (12 atoms, 360 k-points, 2,160-point k-mesh for the density of states, spin-polarised): 90 s on 16 vCPUs (AMD EPYC)."]}}